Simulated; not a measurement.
{"formula": "ErFe4Al8", "space_group": "I4/mmm", "property": "surface energy and work function", "of": {"face": "(1 0 0)", "terminations": ["Al, with Al at 0.54 Å and 4 Fe at 0.79 Å beneath it as cut", "ErAl4, with Al at 1.38 Å beneath it as cut"]}, "method": {"name": "r²SCAN on a slab", "program": "our DFT code", "known_error": "In our r²SCAN tests on four faces of Fe and Ni, work functions were 0.25 to 1.0 eV too low, and Fe's mean surface energy matched measurement; other magnets' are untested."}, "notes": ["The slab was started in the crystal's magnetic order, and no other was tried at the face.", "The surface stress is rough: in our test on one face of a metal, it went from 0.8 to 1.9 N/m with the mesh and the thickness.", "The moments are sizes, for each element's outermost atoms, however deep those lie. Each is within a sphere whose radius is about 0.4 of its atom's shortest bond, so a change in that bond at the face changes the value by that alone.", "The cut breaks 25.4 Al–Al (2.72 to 3.17 Å), 18.5 Fe–Al (2.52 to 2.63 Å), 9.2 Er–Fe (3.31 Å) and 6.9 Er–Al (2.96 to 3.15 Å) bonds per nm², for the two new faces together.", "The slab's two sides differ, so its energy and stress are their means, and any pair of numbers is in the order of the terminations.", "The slab is bare and stoichiometric. A learned potential (PET-OMat) chose its cut and starting positions, from which r²SCAN relaxed it, with its middle held. A reconstruction may have been missed, and no other thickness was tried.", "The remaining notes are on the crystal's structure and ground state.", "Er is calculated as trivalent, with its 4f electrons held in the core, so their moment and levels are left out. Its PAW file is pslibrary's, regenerated with an added f projector that was set by agreement with VASP.", "r²SCAN can give a metal moments that are too large, or that the real one lacks, and can choose the wrong order."], "structure": {"cell": {"a": 8.686, "c": 4.99}, "sites": [["Er", "2a", 0, 0, 0], ["Fe", "8f", 0.25, 0.25, 0.25], ["Al", "8i", 0.3409, 0, 0], ["Al", "8j", 0.2785, 0.5, 0]], "relaxed_in": "r²SCAN", "starting_structure": "a calculated one from the Materials Project", "slab": {"atoms": 39, "thickness_A": 13.0, "surface_cell": {"a": 4.99, "b": 8.69, "gamma": 90.0}}}, "values": {"mean_surface_energy_J_per_m2": 1.67, "work_function_eV": [4.36, 4.28], "mean_tensile_surface_stress_averaged_over_directions_N_per_m": 1.3, "outer_atoms_move_out_from_slab_middle_A": [{"Al": 0.03}, {"Er": -0.02, "Al": {"least": -0.05, "greatest": 0.06}}], "moment_within_spheres_of_topmost_atoms_μB": [{"Fe": 2.33}, {"Fe": 2.04}], "their_moment_within_spheres_in_the_crystal_μB": [{"Fe": 1.98}, {"Fe": 1.98}]}, "ground_state": {"method": "r²SCAN", "program": "our DFT code", "energy_above_hull_meV_per_atom": 0, "magnetic_order_without_4f_moments": "ferromagnetic"}, "run_times": {"this_property": ["The learned potential PET-OMat, first guess at the structure, which DFT may not use (13 atoms): 8 s on 4 vCPUs (AMD EPYC).", "The learned potential PET-OMat, screening and relaxations of candidate slabs, 3 runs (at most 96 atoms): from 45 s (1 face) to 2.9 min (12 faces) on 16 vCPUs (AMD EPYC), summing to 4.6 min.", "Our DFT code, r²SCAN relaxation in a fixed cell, 5 runs (spin-polarised, cell with vacuum): from 73 s (26 atoms, 64 k-points, 5 steps) to 3.5 min (39 atoms, 36 k-points, 6 steps) on 16 vCPUs (AMD EPYC), summing to 10 min.", "Our DFT code, r²SCAN single point, 9 runs (spin-polarised): from 18 s (13 atoms, 11×11×11 k-mesh) to 3.5 min (39 atoms, 81 k-points, cell with vacuum) on 16 vCPUs (AMD EPYC), summing to 16 min.", "Together these used 8.2 vCPU-hours.", "These runs were for 5 cuts of its faces together."]}}